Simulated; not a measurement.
{"material": "amorphous SiO₂/largely crystalline HfO₂ with an oxide layer of 75% B and 25% Nb", "family": "dipole layers between amorphous silica and largely crystalline hafnia", "design": {"dopant": "Nb", "codopant": "B", "share": 75}, "added_cations_1e14_per_cm2": {"B": 5.44, "Nb": 1.81}, "method": "Learned potentials made this structure. NEP89 quenched the two films, and PET-MAD relaxed them, and then, with every mass set to 25 u, melted the middle of the stack at 5000 K, held it at 3200 K for 4.5 ps, cooled it to 1400 K in 9 ps and then to 100 K, and relaxed it. r²SCAN at 500 eV (PAW, Γ point, dipole correction) then relaxed it for up to 12 steps, towards 0.12 eV/Å. Atoms tagged 0 stayed where the potentials put them, and those tagged 2 moved as one body. The undoped stacks' and crystalline oxides' values were calculated beforehand in the DFT code, with the same PAW files. A threshold shift is the vacuum step of a blank, which is the same stack with a layer of HfO₂, less this stack's.", "check_against_measurements": "This method missed its check: for six elements, differences between mean shifts were 0.32 V off, where 0.25 was allowed and predicting no change gives 0.44. That supports a large change's direction, and not its size. The other quantities are unchecked. No measured shift was compared for B. No measured shift was compared for Nb.", "limits": "There is no silicon channel, gate metal or fixed charge, and the layer was put at the interface by hand. The potentials have no explicit long-range electrostatics. PET-MAD's energies favour large dipoles more than r²SCAN's do, so it probably exaggerates differences between layers. The slab's free faces can set its gap. The melt's height is fixed by an assumed volume for each oxide, which the added thickness mostly repeats.", "note": "This is one small glass. Its step scatters from glass to glass by 0.6 to 1.2 V, depending on the layer, so only the mean of many is a prediction. A state's shares are as the DFT code divides it among the atoms, and another division would give other shares.", "zero_of_the_shifts": "The blank only adds HfO₂ to HfO₂, which should shift nothing, yet its vacuum step lies 0.26 ± 0.05 V from that of the stack with no layer, for an unknown cause. So the zero of these shifts is unsure by about that much, and those from the blank were mostly more negative than the measured ones. This layer's mean shift is negative from the blank and positive from the stack with no layer, so the calculation doesn't show which way it moves a threshold.", "threshold_shift_of_all_cells_V": {"mean": -0.099, "standard_error": 0.079, "cells": 126, "mean_from_the_stack_with_no_layer": 0.168}, "r2SCAN": {"vacuum_step_hafnia_less_silica_eV": -0.471, "slab_gap_eV": 3.228, "highest_filled_state_shares": {"O": 0.94, "Si": 0.0, "Hf": 0.06, "Nb": 0.0, "B": 0.0}, "lowest_empty_state_shares": {"O": 0.3, "Si": 0.0, "Hf": 0.04, "Nb": 0.64, "B": 0.01}, "threshold_shift_V": -0.62, "largest_force_left_eV_per_angstrom": 0.053, "dopants": {"B": {"effective_coordination_number": 2.94, "oxygen_bond_angstrom": 1.367, "share_of_its_oxygens_on_Si": 0.13, "share_of_its_oxygens_on_Hf": 0.6}, "Nb": {"effective_coordination_number": 5.04, "oxygen_bond_angstrom": 1.955, "share_of_its_oxygens_on_Si": 0.0, "share_of_its_oxygens_on_Hf": 0.8}}, "Si_O_Si_bridges": 47, "oxygens_on_one_Si": 2, "O_O_bonds": 0}, "structure_from_the_learned_potentials": {"cell_angstrom": [10.5, 10.5, 29.0], "elements": "O O O Si O O Si Si O O O O O O Si O O Si Si O O O Si O O Si Si Si Si O O O Si Si O O O O O O O O O Si O Si O O O O O O Si Si Si O Si O Si O Si O O Si O Si Si O O O O O O O Hf Hf O O O Hf O O O Hf O Hf Hf O O O O Hf O Hf O O Hf O Hf O Hf O O Hf O Hf O O O O O O Hf O O O O Hf Hf Hf O O O O O Hf O Hf O O O Hf Hf Hf O O Hf O Hf O O O O O Nb O O B O O B Nb B O O O O O O O O B O O B B", "tags": "0101010001001100011110011111000000101000011100110011001110000000111100112121111221111222211111112111122221221222211122112221111212112112212211211111111111111111111111", "positions_angstrom": [[1.491, 1.993, 8.781], [2.214, 4.238, 10.27], [9.067, 2.102, 5.275], [4.894, 9.102, 11.545], [9.126, 8.83, 7.433], [2.569, 6.107, 12.104], [10.117, 4.784, 8.157], [3.852, 3.66, 6.444], [1.049, 8.034, 7.499], [5.075, 8.31, 10.153], [8.272, 7.332, 5.432], [5.706, 0.946, 8.002], [7.448, 2.18, 9.672], [0.286, 10.151, 8.94], [5.2, 6.271, 7.059], [8.322, 10.027, 5.237], [3.523, 3.583, 8.004], [0.724, 0.939, 9.764], [2.061, 4.615, 11.845], [0.488, 4.431, 12.181], [8.936, 9.049, 11.713], [2.605, 4.09, 5.532], [10.39, 8.672, 8.435], [1.795, 0.491, 10.909], [9.266, 6.344, 11.708], [8.473, 2.16, 10.927], [7.629, 9.949, 11.433], [9.673, 4.815, 11.324], [1.323, 4.971, 5.906], [8.034, 4.657, 5.629], [4.728, 7.453, 6.053], [4.507, 6.543, 8.506], [7.152, 0.854, 8.753], [3.943, 8.838, 6.349], [2.556, 7.728, 10.038], [4.949, 4.838, 6.354], [10.008, 4.736, 9.741], [9.481, 3.463, 7.453], [6.614, 1.457, 5.556], [8.233, 0.871, 7.534], [0.058, 4.29, 5.167], [7.372, 10.131, 9.818], [2.901, 3.814, 12.975], [3.894, 7.877, 9.143], [1.112, 4.947, 7.534], [1.286, 8.006, 5.887], [9.938, 1.634, 10.477], [3.668, 2.238, 10.272], [4.82, 10.1, 5.922], [6.773, 6.34, 7.32], [8.571, 3.632, 11.61], [10.052, 7.757, 9.705], [9.26, 3.594, 5.836], [5.319, 1.043, 6.412], [2.693, 3.048, 9.263], [3.623, 8.461, 12.354], [3.255, 1.08, 11.309], [9.29, 6.03, 7.517], [9.034, 8.709, 5.808], [0.013, 8.662, 5.159], [8.076, 6.075, 6.436], [2.578, 8.879, 5.498], [1.52, 6.485, 5.409], [8.101, 0.973, 5.911], [6.39, 9.206, 12.164], [2.387, 7.632, 11.659], [9.899, 7.808, 11.316], [0.86, 8.076, 11.985], [3.565, 8.89, 7.928], [4.25, 2.17, 6.016], [4.486, 0.093, 11.15], [7.844, 1.03, 12.004], [6.911, 5.38, 23.135], [9.874, 3.073, 18.86], [4.199, 5.617, 23.235], [4.397, 10.12, 19.514], [2.638, 0.38, 16.009], [0.507, 7.456, 15.182], [0.154, 7.397, 20.103], [4.316, 1.715, 23.274], [8.223, 0.266, 23.277], [8.691, 0.886, 14.848], [7.03, 3.5, 19.913], [9.846, 1.169, 19.31], [2.915, 7.713, 15.701], [6.981, 7.308, 22.448], [1.417, 3.573, 21.666], [5.278, 7.33, 23.668], [10.497, 3.498, 23.254], [6.147, 0.572, 19.729], [3.49, 8.796, 18.332], [3.896, 5.429, 19.492], [1.102, 7.93, 17.291], [2.9, 2.378, 18.59], [8.516, 1.18, 20.869], [5.94, 6.638, 15.76], [9.574, 9.088, 23.07], [2.316, 3.88, 19.801], [4.502, 7.438, 16.967], [8.228, 0.87, 18.1], [9.463, 4.206, 17.354], [8.04, 8.066, 23.841], [8.326, 6.19, 21.304], [9.189, 5.117, 22.828], [5.706, 1.964, 21.841], [6.325, 2.335, 18.451], [2.73, 2.124, 22.193], [4.91, 5.404, 21.42], [0.771, 10.16, 19.767], [2.345, 5.03, 22.672], [2.994, 0.007, 23.434], [8.498, 9.021, 21.36], [6.401, 3.886, 21.686], [4.445, 1.127, 17.898], [3.282, 9.354, 21.074], [4.651, 3.514, 18.795], [10.272, 6.777, 23.314], [4.189, 8.944, 22.904], [4.618, 0.417, 15.887], [7.008, 1.767, 14.449], [4.646, 3.665, 23.749], [5.507, 0.025, 23.394], [8.034, 3.304, 22.733], [9.61, 2.783, 15.951], [2.608, 6.833, 20.22], [8.721, 7.496, 19.693], [6.296, 1.624, 16.324], [9.401, 1.809, 22.611], [8.278, 8.447, 15.886], [0.222, 0.36, 23.222], [5.188, 6.535, 18.599], [7.556, 9.566, 17.471], [6.843, 0.124, 21.769], [1.589, 8.404, 19.191], [9.063, 6.192, 18.143], [2.892, 7.358, 23.13], [1.703, 0.228, 21.701], [5.539, 9.301, 16.681], [1.309, 6.835, 21.923], [5.814, 8.779, 21.501], [0.412, 1.847, 21.084], [0.112, 5.106, 21.342], [0.851, 8.804, 22.037], [3.044, 1.02, 19.998], [6.799, 4.98, 15.737], [6.886, 3.783, 14.283], [0.358, 0.738, 15.634], [3.809, 3.625, 15.806], [7.312, 3.937, 17.273], [8.636, 5.694, 15.751], [1.443, 0.847, 16.456], [9.594, 7.369, 16.544], [9.725, 1.503, 15.508], [3.168, 1.478, 12.876], [3.777, 2.615, 14.831], [4.869, 4.346, 16.029], [5.539, 0.546, 14.124], [9.39, 8.749, 18.065], [1.29, 1.396, 17.724], [0.773, 5.074, 16.965], [2.654, 3.665, 16.624], [3.257, 2.641, 13.546], [7.052, 8.472, 18.964], [2.98, 5.809, 17.599], [1.606, 7.713, 15.983], [2.089, 4.933, 17.066]]}, "structure_after_r2SCAN": {"cell_angstrom": [10.5, 10.5, 29.0], "elements": "O O O Si O O Si Si O O O O O O Si O O Si Si O O O Si O O Si Si Si Si O O O Si Si O O O O O O O O O Si O Si O O O O O O Si Si Si O Si O Si O Si O O Si O Si Si O O O O O O O Hf Hf O O O Hf O O O Hf O Hf Hf O O O O Hf O Hf O O Hf O Hf O Hf O O Hf O Hf O O O O O O Hf O O O O Hf Hf Hf O O O O O Hf O Hf O O O Hf Hf Hf O O Hf O Hf O O O O O Nb O O B O O B Nb B O O O O O O O O B O O B B", "tags": "0101010001001100011110011111000000101000011100110011001110000000111100112121111221111222211111112111122221221222211122112221111212112112212211211111111111111111111111", "positions_angstrom": [[1.491, 1.993, 8.781], [2.245, 4.222, 10.273], [9.067, 2.102, 5.275], [4.932, 9.092, 11.539], [9.126, 8.83, 7.433], [2.631, 6.087, 12.087], [10.117, 4.784, 8.157], [3.852, 3.66, 6.444], [1.049, 8.034, 7.499], [5.088, 8.324, 10.128], [8.272, 7.332, 5.432], [5.706, 0.946, 8.002], [7.469, 2.175, 9.668], [0.264, 10.162, 8.899], [5.2, 6.271, 7.059], [8.322, 10.027, 5.237], [3.523, 3.583, 8.004], [0.739, 0.917, 9.746], [2.1, 4.6, 11.852], [0.524, 4.427, 12.172], [8.986, 9.046, 11.685], [2.605, 4.09, 5.532], [10.39, 8.672, 8.435], [1.84, 0.405, 10.825], [9.285, 6.33, 11.7], [8.503, 2.143, 10.916], [7.665, 9.915, 11.402], [9.703, 4.802, 11.327], [1.323, 4.971, 5.906], [8.034, 4.657, 5.629], [4.728, 7.453, 6.053], [4.507, 6.543, 8.506], [7.152, 0.854, 8.753], [3.943, 8.838, 6.349], [2.571, 7.717, 10.04], [4.949, 4.838, 6.354], [10.029, 4.727, 9.738], [9.481, 3.463, 7.453], [6.614, 1.457, 5.556], [8.233, 0.871, 7.534], [0.058, 4.29, 5.167], [7.394, 10.117, 9.792], [2.943, 3.781, 12.959], [3.899, 7.878, 9.143], [1.112, 4.947, 7.534], [1.286, 8.006, 5.887], [9.97, 1.609, 10.487], [3.684, 2.198, 10.234], [4.82, 10.1, 5.922], [6.773, 6.34, 7.32], [8.611, 3.61, 11.595], [10.081, 7.749, 9.703], [9.26, 3.594, 5.836], [5.319, 1.043, 6.412], [2.701, 3.034, 9.262], [3.654, 8.458, 12.336], [3.273, 1.031, 11.263], [9.29, 6.03, 7.517], [9.034, 8.709, 5.808], [0.013, 8.662, 5.159], [8.076, 6.075, 6.436], [2.578, 8.879, 5.498], [1.52, 6.485, 5.409], [8.101, 0.973, 5.911], [6.444, 9.139, 12.119], [2.418, 7.614, 11.665], [9.933, 7.787, 11.316], [0.89, 8.044, 11.983], [3.565, 8.89, 7.928], [4.25, 2.17, 6.016], [4.546, 0.091, 11.145], [7.863, 0.998, 11.971], [6.995, 5.192, 22.896], [9.961, 2.896, 18.632], [4.283, 5.429, 22.996], [4.462, 9.934, 19.275], [2.67, 0.192, 15.765], [0.582, 7.19, 14.92], [0.237, 7.197, 19.838], [4.4, 1.527, 23.036], [8.307, 0.078, 23.038], [8.673, 0.669, 14.729], [7.126, 3.309, 19.681], [9.932, 0.981, 19.071], [2.981, 7.51, 15.433], [7.065, 7.12, 22.21], [1.501, 3.385, 21.427], [5.362, 7.142, 23.429], [10.581, 3.31, 23.016], [6.204, 0.395, 19.49], [3.568, 8.614, 18.078], [3.972, 5.254, 19.276], [1.151, 7.801, 16.999], [2.952, 2.202, 18.39], [8.603, 0.987, 20.633], [6.029, 6.515, 15.485], [9.658, 8.9, 22.832], [2.387, 3.722, 19.572], [4.562, 7.244, 16.717], [8.318, 0.675, 17.872], [9.506, 4.002, 17.133], [8.124, 7.878, 23.603], [8.41, 6.002, 21.065], [9.274, 4.929, 22.59], [5.79, 1.776, 21.603], [6.389, 2.161, 18.238], [2.814, 1.936, 21.954], [4.994, 5.216, 21.182], [0.85, 9.949, 19.514], [2.429, 4.842, 22.433], [3.078, -0.182, 23.196], [8.582, 8.833, 21.121], [6.485, 3.698, 21.448], [4.477, 0.957, 17.672], [3.376, 9.178, 20.836], [4.714, 3.328, 18.6], [10.357, 6.589, 23.076], [4.273, 8.756, 22.666], [4.653, 0.238, 15.706], [7.035, 1.632, 14.293], [4.731, 3.477, 23.511], [5.591, -0.163, 23.156], [8.118, 3.116, 22.494], [9.675, 2.586, 15.717], [2.706, 6.675, 19.995], [8.798, 7.318, 19.455], [6.331, 1.456, 16.144], [9.485, 1.621, 22.373], [8.368, 8.24, 15.628], [0.306, 0.172, 22.983], [5.262, 6.316, 18.318], [7.642, 9.377, 17.214], [6.927, -0.064, 21.53], [1.661, 8.201, 18.922], [9.102, 6.006, 17.901], [2.976, 7.17, 22.892], [1.787, 0.04, 21.462], [5.606, 9.117, 16.443], [1.393, 6.647, 21.684], [5.898, 8.591, 21.263], [0.5, 1.658, 20.835], [0.194, 4.915, 21.102], [0.935, 8.616, 21.799], [3.106, 0.834, 19.769], [6.861, 4.856, 15.526], [6.891, 3.641, 14.096], [0.364, 0.496, 15.462], [3.873, 3.537, 15.697], [7.375, 3.764, 17.045], [8.701, 5.504, 15.509], [1.48, 0.643, 16.241], [9.669, 7.168, 16.304], [9.746, 1.281, 15.336], [3.094, 1.438, 12.807], [3.863, 2.511, 14.734], [4.911, 4.286, 15.919], [5.548, 0.448, 13.932], [9.462, 8.557, 17.821], [1.355, 1.209, 17.502], [0.791, 4.936, 16.747], [2.691, 3.548, 16.466], [3.28, 2.58, 13.492], [7.123, 8.293, 18.706], [2.974, 5.7, 17.426], [1.67, 7.514, 15.708], [2.104, 4.806, 16.893]]}, "run_times": ["melt and quench of 2 cells with the learned potential PET-MAD, 64 runs (166 atoms): 2,622 to 7,358 s each on 4 vCPUs (AMD EPYC, Intel Xeon).", "r²SCAN relaxation, 128 runs (166 atoms): 108 to 1,376 s each on 16 vCPUs (AMD EPYC, Intel Xeon).", "HSE06 single point, 4 runs (166 atoms): 600 to 848 s each on 16 vCPUs (AMD EPYC, Intel Xeon)."]}